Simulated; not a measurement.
{"material": "amorphous SiO₂/largely crystalline HfO₂ with an oxide layer of 50% Na and 50% Ti", "family": "dipole layers between amorphous silica and largely crystalline hafnia", "design": {"dopant": "Ti", "codopant": "Na", "share": 50}, "added_cations_1e14_per_cm2": {"Na": 3.63, "Ti": 3.63}, "method": "Learned potentials made this structure. NEP89 quenched the two films, and PET-MAD relaxed them, and then, with every mass set to 25 u, melted the middle of the stack at 5000 K, held it at 3200 K for 4.5 ps, cooled it to 1400 K in 9 ps and then to 100 K, and relaxed it. r²SCAN at 500 eV (PAW, Γ point, dipole correction) then relaxed it for up to 12 steps, towards 0.12 eV/Å. Atoms tagged 0 stayed where the potentials put them, and those tagged 2 moved as one body. The undoped stacks' and crystalline oxides' values were calculated beforehand in the DFT code, with the same PAW files. A threshold shift is the vacuum step of a blank, which is the same stack with a layer of HfO₂, less this stack's.", "check_against_measurements": "This method missed its check: for six elements, differences between mean shifts were 0.32 V off, where 0.25 was allowed and predicting no change gives 0.44. That supports a large change's direction, and not its size. The other quantities are unchecked. No measured shift was compared for Na. Measured with Ti alone, in other stacks: about +0.25 V for 1 nm of its oxide (Maeng et al., Applied Physics Letters 96, 082905, 2010).", "limits": "There is no silicon channel, gate metal or fixed charge, and the layer was put at the interface by hand. The potentials have no explicit long-range electrostatics. PET-MAD's energies favour large dipoles more than r²SCAN's do, so it probably exaggerates differences between layers. The slab's free faces can set its gap. The melt's height is fixed by an assumed volume for each oxide, which the added thickness mostly repeats.", "note": "This is one small glass. Its step scatters from glass to glass by 0.6 to 1.2 V, depending on the layer, so only the mean of many is a prediction. A state's shares are as the DFT code divides it among the atoms, and another division would give other shares.", "zero_of_the_shifts": "The blank only adds HfO₂ to HfO₂, which should shift nothing, yet its vacuum step lies 0.26 ± 0.05 V from that of the stack with no layer, for an unknown cause. So the zero of these shifts is unsure by about that much, and those from the blank were mostly more negative than the measured ones.", "threshold_shift_of_all_cells_V": {"mean": -0.97, "standard_error": 0.075, "cells": 127, "mean_from_the_stack_with_no_layer": -0.704}, "r2SCAN": {"vacuum_step_hafnia_less_silica_eV": 1.198, "slab_gap_eV": 2.866, "highest_filled_state_shares": {"O": 0.95, "Si": 0.0, "Hf": 0.05, "Na": 0.0, "Ti": 0.0}, "lowest_empty_state_shares": {"O": 0.63, "Si": 0.31, "Hf": 0.0, "Na": 0.06, "Ti": 0.0}, "threshold_shift_V": -3.028, "largest_force_left_eV_per_angstrom": 0.081, "dopants": {"Na": {"effective_coordination_number": 4.22, "oxygen_bond_angstrom": 2.398, "share_of_its_oxygens_on_Si": 0.84, "share_of_its_oxygens_on_Hf": 0.32}, "Ti": {"effective_coordination_number": 4.23, "oxygen_bond_angstrom": 1.867, "share_of_its_oxygens_on_Si": 0.47, "share_of_its_oxygens_on_Hf": 0.47}}, "Si_O_Si_bridges": 42, "oxygens_on_one_Si": 13, "O_O_bonds": 0}, "structure_from_the_learned_potentials": {"cell_angstrom": [10.5, 10.5, 28.0], "elements": "O O Si O O Si O O O O Si Si O Si O O Si Si Si O Si O O O Si Si O O O O Si Si O O O O Si O O O O O Si O Si Si O Si O O O O Si O O O O O O O O Si O Si Si Si O O Si O O O O O Hf O O O O O O Hf Hf Hf Hf O Hf Hf O O O O O O O Hf O Hf O O O O O O Hf O Hf Hf O O Hf O Hf O O O O O Hf Hf Hf O O Hf O O O Hf O O O Hf Hf O O Hf O O O O Hf Hf O O O O Na O Ti O O Na Ti O O Ti O O Na O Ti Na", "tags": "100111001101111001110010100101000110100000010100001100010110011111110101211221212111122111112222212112211222112221221111111122221112212212112222111111111111111111", "positions_angstrom": [[8.653, 8.15, 11.736], [4.109, 6.675, 7.175], [1.584, 4.051, 7.698], [7.666, 7.304, 14.074], [5.199, 9.471, 15.321], [2.294, 5.66, 10.171], [2.352, 7.379, 5.421], [8.678, 5.124, 7.315], [3.619, 1.844, 10.091], [8.224, 3.825, 9.294], [1.629, 8.667, 6.142], [9.458, 3.339, 13.879], [5.366, 7.86, 11.077], [1.627, 8.662, 9.452], [4.105, 9.524, 12.652], [1.655, 8.47, 7.768], [7.398, 9.168, 8.231], [5.15, 6.281, 11.13], [9.21, 9.291, 10.725], [3.852, 3.435, 12.069], [3.836, 0.393, 6.0], [2.869, 3.189, 7.23], [4.575, 5.906, 12.603], [0.127, 3.354, 7.534], [3.34, 4.834, 12.703], [7.943, 5.652, 5.951], [7.91, 9.407, 5.131], [1.419, 6.846, 9.572], [6.96, 10.434, 7.311], [3.931, 5.833, 10.108], [5.672, 6.67, 7.594], [6.789, 10.482, 5.69], [5.194, 10.15, 5.45], [2.058, 10.353, 9.299], [6.574, 5.496, 10.913], [5.534, 3.272, 6.356], [8.174, 8.58, 13.272], [0.074, 8.82, 5.654], [6.182, 8.06, 8.29], [6.534, 6.389, 6.263], [7.602, 4.289, 5.079], [2.514, 9.981, 5.748], [3.943, 3.288, 6.0], [4.648, 10.038, 9.923], [9.007, 8.393, 5.857], [4.21, 9.018, 11.123], [3.984, 0.674, 7.605], [2.973, 6.073, 6.169], [8.116, 2.613, 6.981], [3.692, 1.853, 5.246], [9.563, 9.156, 14.0], [1.773, 4.326, 9.306], [9.042, 3.619, 7.829], [3.614, 4.779, 5.346], [7.008, 1.477, 5.046], [5.865, 3.127, 10.164], [8.846, 6.849, 5.304], [2.061, 5.252, 11.744], [6.469, 1.317, 15.077], [8.65, 8.45, 7.455], [5.913, 5.393, 8.563], [3.538, 0.479, 9.172], [9.444, 0.112, 11.593], [7.782, 1.798, 15.91], [4.751, 2.388, 11.183], [6.681, 4.438, 9.673], [9.774, 2.528, 12.515], [7.076, 9.773, 13.219], [7.038, 2.917, 5.815], [7.983, 9.617, 9.651], [1.665, 5.462, 6.92], [3.772, 0.937, 17.298], [0.406, 6.088, 22.948], [5.538, 1.403, 12.139], [2.643, 4.37, 18.764], [8.046, 7.829, 20.939], [5.325, 0.834, 21.134], [9.11, 4.784, 16.994], [8.09, 2.577, 22.894], [3.951, 9.554, 19.259], [0.4, 2.588, 22.953], [4.888, 9.614, 17.336], [2.414, 8.062, 18.811], [0.01, 6.222, 17.548], [5.16, 6.259, 17.666], [0.398, 9.59, 22.954], [6.798, 4.328, 22.521], [7.941, 7.712, 18.784], [8.762, 9.546, 19.229], [1.56, 4.876, 16.88], [0.426, 3.633, 14.511], [6.172, 5.955, 15.936], [8.046, 4.326, 20.936], [8.09, 9.574, 22.9], [5.325, 4.333, 21.131], [1.548, 7.839, 22.525], [0.075, 0.836, 21.137], [2.462, 0.962, 18.876], [2.796, 7.845, 20.938], [3.989, 2.572, 19.346], [3.752, 0.912, 14.328], [8.046, 0.825, 20.941], [5.325, 7.837, 21.133], [7.159, 3.062, 16.751], [5.256, 2.432, 17.763], [0.073, 7.838, 21.138], [4.21, 2.584, 21.42], [6.796, 7.829, 22.524], [3.755, 7.806, 17.257], [6.665, 2.726, 19.155], [1.546, 0.838, 22.528], [8.095, 6.073, 22.894], [9.461, 2.583, 21.423], [9.221, 2.548, 19.277], [5.649, 2.582, 22.948], [2.841, 9.59, 22.899], [4.308, 4.297, 17.45], [1.551, 2.7, 18.667], [8.072, 4.158, 18.708], [8.064, 5.945, 15.502], [10.212, 0.584, 13.424], [0.111, 6.445, 15.183], [6.203, 8.178, 17.976], [8.023, 0.915, 18.821], [2.796, 4.336, 20.935], [2.846, 6.088, 22.889], [2.844, 2.592, 22.897], [9.463, 6.082, 21.422], [1.007, 8.001, 17.049], [6.801, 5.796, 18.731], [3.974, 6.095, 19.329], [9.459, 9.585, 21.426], [6.795, 0.828, 22.526], [8.784, 7.366, 16.975], [5.652, 6.082, 22.945], [4.213, 6.085, 21.417], [9.291, 6.091, 19.269], [0.075, 4.333, 21.137], [1.455, 6.183, 18.99], [1.416, 9.79, 18.88], [1.551, 4.336, 22.523], [4.209, 9.586, 21.424], [5.648, 9.582, 22.952], [2.796, 0.842, 20.942], [8.43, 4.527, 14.073], [8.58, 0.822, 16.896], [5.143, 7.377, 14.364], [0.014, 8.836, 9.887], [1.32, 5.04, 15.126], [0.967, 10.405, 14.997], [2.765, 8.437, 10.673], [1.48, 2.408, 11.23], [0.689, 8.506, 15.291], [6.198, 0.516, 18.007], [8.939, 1.982, 14.717], [2.6, 10.218, 13.814], [2.181, 8.322, 14.413], [2.911, 4.907, 14.229], [7.674, 1.512, 11.415], [1.507, 0.543, 12.59], [5.531, 0.193, 13.975], [9.967, 6.863, 8.576]]}, "structure_after_r2SCAN": {"cell_angstrom": [10.5, 10.5, 28.0], "elements": "O O Si O O Si O O O O Si Si O Si O O Si Si Si O Si O O O Si Si O O O O Si Si O O O O Si O O O O O Si O Si Si O Si O O O O Si O O O O O O O O Si O Si Si Si O O Si O O O O O Hf O O O O O O Hf Hf Hf Hf O Hf Hf O O O O O O O Hf O Hf O O O O O O Hf O Hf Hf O O Hf O Hf O O O O O Hf Hf Hf O O Hf O O O Hf O O O Hf Hf O O Hf O O O O Hf Hf O O O O Na O Ti O O Na Ti O O Ti O O Na O Ti Na", "tags": "100111001101111001110010100101000110100000010100001100010110011111110101211221212111122111112222212112211222112221221111111122221112212212112222111111111111111111", "positions_angstrom": [[8.681, 8.19, 11.678], [4.109, 6.675, 7.175], [1.584, 4.051, 7.698], [7.589, 7.426, 13.967], [5.178, 9.582, 15.164], [2.301, 5.682, 10.158], [2.352, 7.379, 5.421], [8.678, 5.124, 7.315], [3.589, 1.875, 10.038], [8.226, 3.836, 9.288], [1.629, 8.667, 6.142], [9.4, 3.473, 13.664], [5.373, 7.878, 11.039], [1.623, 8.666, 9.441], [4.093, 9.579, 12.582], [1.655, 8.47, 7.768], [7.398, 9.168, 8.231], [5.157, 6.299, 11.101], [9.225, 9.342, 10.686], [3.839, 3.479, 12.01], [3.836, 0.393, 6.0], [2.869, 3.189, 7.23], [4.579, 5.933, 12.568], [0.127, 3.354, 7.534], [3.349, 4.866, 12.684], [7.943, 5.652, 5.951], [7.91, 9.407, 5.131], [1.405, 6.852, 9.554], [6.96, 10.434, 7.311], [3.934, 5.856, 10.073], [5.672, 6.67, 7.594], [6.789, 10.482, 5.69], [5.194, 10.15, 5.45], [2.052, 10.354, 9.278], [6.582, 5.511, 10.898], [5.534, 3.272, 6.356], [8.141, 8.68, 13.178], [0.074, 8.82, 5.654], [6.182, 8.06, 8.29], [6.534, 6.389, 6.263], [7.602, 4.289, 5.079], [2.514, 9.981, 5.748], [3.943, 3.288, 6.0], [4.645, 10.05, 9.883], [9.007, 8.393, 5.857], [4.214, 9.032, 11.083], [3.984, 0.674, 7.605], [2.973, 6.073, 6.169], [8.116, 2.613, 6.981], [3.692, 1.853, 5.246], [9.518, 9.282, 13.903], [1.782, 4.34, 9.298], [9.042, 3.619, 7.829], [3.614, 4.779, 5.346], [7.008, 1.477, 5.046], [5.835, 3.154, 10.103], [8.846, 6.849, 5.304], [2.062, 5.292, 11.73], [6.479, 1.42, 14.866], [8.65, 8.45, 7.455], [5.913, 5.393, 8.563], [3.523, 0.49, 9.165], [9.463, 0.18, 11.509], [7.744, 1.947, 15.737], [4.718, 2.43, 11.118], [6.686, 4.447, 9.67], [9.677, 2.628, 12.311], [7.059, 9.873, 13.029], [7.038, 2.917, 5.815], [7.986, 9.649, 9.626], [1.665, 5.462, 6.92], [3.712, 1.062, 17.103], [0.328, 6.222, 22.757], [5.517, 1.436, 12.037], [2.567, 4.476, 18.589], [7.968, 7.963, 20.748], [5.248, 0.968, 20.943], [9.05, 4.899, 16.807], [8.012, 2.711, 22.703], [3.897, 9.686, 19.067], [0.323, 2.722, 22.762], [4.833, 9.75, 17.188], [2.369, 8.165, 18.636], [-0.063, 6.332, 17.374], [5.092, 6.392, 17.499], [0.321, 9.725, 22.764], [6.72, 4.463, 22.33], [7.879, 7.846, 18.596], [8.687, 9.677, 19.029], [1.441, 4.94, 16.71], [0.402, 3.747, 14.23], [6.067, 6.045, 15.752], [7.968, 4.46, 20.745], [8.012, 9.708, 22.709], [5.247, 4.468, 20.94], [1.47, 7.973, 22.334], [-0.002, 0.97, 20.946], [2.394, 1.078, 18.689], [2.718, 7.979, 20.748], [3.917, 2.695, 19.15], [3.728, 1.033, 14.168], [7.968, 0.96, 20.75], [5.247, 7.971, 20.942], [7.085, 3.214, 16.533], [5.173, 2.571, 17.573], [-0.004, 7.972, 20.948], [4.132, 2.718, 21.229], [6.719, 7.963, 22.333], [3.696, 7.937, 17.059], [6.59, 2.863, 18.951], [1.468, 0.973, 22.338], [8.017, 6.207, 22.703], [9.383, 2.717, 21.232], [9.144, 2.688, 19.081], [5.571, 2.716, 22.757], [2.764, 9.724, 22.708], [4.229, 4.43, 17.274], [1.481, 2.813, 18.489], [7.992, 4.289, 18.54], [7.954, 6.022, 15.36], [10.182, 0.703, 13.348], [0.094, 6.561, 14.987], [6.145, 8.307, 17.792], [7.956, 1.049, 18.64], [2.719, 4.471, 20.744], [2.769, 6.223, 22.698], [2.766, 2.726, 22.706], [9.385, 6.217, 21.231], [0.958, 8.104, 16.866], [6.738, 5.933, 18.543], [3.893, 6.245, 19.135], [9.381, 9.72, 21.235], [6.717, 0.963, 22.335], [8.72, 7.47, 16.772], [5.575, 6.216, 22.754], [4.136, 6.22, 21.226], [9.229, 6.228, 19.075], [-0.003, 4.468, 20.946], [1.391, 6.295, 18.796], [1.37, 9.893, 18.688], [1.473, 4.47, 22.332], [4.131, 9.72, 21.233], [5.57, 9.716, 22.761], [2.718, 0.977, 20.751], [8.383, 4.664, 13.871], [8.544, 0.977, 16.72], [5.045, 7.505, 14.26], [0.012, 8.86, 9.84], [1.258, 5.135, 14.965], [0.944, 10.518, 14.875], [2.776, 8.432, 10.63], [1.418, 2.583, 11.212], [0.651, 8.586, 15.134], [6.149, 0.657, 17.795], [8.924, 2.138, 14.558], [2.551, 10.345, 13.712], [2.15, 8.435, 14.239], [2.928, 4.942, 14.206], [7.649, 1.532, 11.38], [1.469, 0.688, 12.486], [5.512, 0.274, 13.834], [9.87, 6.849, 8.733]]}, "run_times": ["melt and quench of 2 cells with the learned potential PET-MAD, 64 runs (162 atoms): 1,758 to 5,861 s each on 4 vCPUs (AMD EPYC, Intel Xeon).", "r²SCAN relaxation, 127 runs (162 atoms): 90 to 885 s each on 16 vCPUs (AMD EPYC, Intel Xeon).", "HSE06 single point, 4 runs (162 atoms): 445 to 780 s each on 16 vCPUs (AMD EPYC, Intel Xeon)."]}